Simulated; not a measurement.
{"formula": "MnInPuCl6", "space_group": "P-31c", "property": "band gap", "method": {"name": "HSE06, without phonons or spin–orbit coupling", "program": "dft", "known_error": "We have no test on such magnets, and in our tests on four magnetic dioxides of actinides HSE06 missed the measured gap by 0.3 eV on average."}, "notes": ["Whether the gap is direct is judged in the zone of the magnetic cell, which is twice as large as the crystal's primitive cell and folds its bands.", "Spin–orbit coupling, which is left out, splits the 5f bands of plutonium, and may change this gap markedly.", "Excitations within a partly filled d shell can absorb light far below this gap.", "The remaining notes are on the crystal's structure and ground state.", "A partly filled 5f shell has several states in r²SCAN, and a calculation can end in one that is up to 0.1 eV per atom above the lowest, with another gap and another ranking of the magnetic orders.", "r²SCAN puts the filled 5f levels of plutonium too high and the empty ones too low, so the real gap may be much wider than r²SCAN's, as it was by 1.5 to 2 eV in our tests of three dioxides.", "r²SCAN+U+rVV10 can choose the wrong magnetic order, or give one to a crystal that really has none."], "caution": "The crystal's structure or ground state is in some doubt; see the notes after the results.", "structure": {"cell": {"a": 6.888, "c": 13.101}, "sites": [["Mn", "2c", "1/3", "2/3", 0.25], ["In", "2b", 0, 0, 0], ["Pu", "2d", "2/3", "1/3", 0.25], ["Cl", "12i", 0.0199, 0.3812, 0.1367]], "relaxed_in": "r²SCAN+U+rVV10 (U = 1.7 eV on Mn)", "starting_structure": "a calculated one from the Alexandria database"}, "values": {"band_gap_eV": 3.15, "gap_type": "direct", "least_direct_gap_eV": 3.15, "band_gap_with_spin_orbit_eV": null, "sizes_of_the_largest_moments_within_atomic_spheres_μB": {"Pu": 4.71, "Mn": 4.5}}, "ground_state": {"method": "r²SCAN+U+rVV10", "program": "dft", "energy_above_hull_meV_per_atom": 63, "band_gap_eV": 1.11, "band_gap_with_spin_orbit_eV": 0.96, "magnetic_order": "antiferromagnetic"}, "notes_on_the_results": {"notes": ["HSE06 with spin–orbit coupling isn't set up here for magnets. The change that the coupling makes in r²SCAN+U+rVV10 would leave a gap of 3.00 eV, but what it does to this partly filled shell there needn't hold in HSE06.", "The remaining notes are on the crystal's structure and ground state.", "The ground state's moments on plutonium are the spins alone, without the orbital moments that spin–orbit coupling brings. The real moments on plutonium, and their order, may be quite different, or they may vanish.", "In its magnetic order, a distortion strains the crystal by up to 0.3% and shifts atoms by up to 0.03 Å, which is averaged out in the structure that is given.", "The ground state's band edges weren't searched for again with spin–orbit coupling, so its gap with that may be too wide."]}, "run_times": {"this_property": ["HSE06 single point with band energies, 2 runs (36 atoms, 6 k-points, bands at 6 k-points, spin-polarised): 26 to 29 min each on 32 vCPUs (Intel Xeon).", "PBEsol+U single point, 2 runs (36 atoms, 4 k-points, spin-polarised): 30 to 80 s each on 4 vCPUs (AMD EPYC).", "PBEsol+U search for the lowest filling of the orbitals (36 atoms, 4 k-points, spin-polarised, light settings): 2.8 min on 16 vCPUs (Intel Xeon).", "Together these used 30 vCPU-hours."]}}